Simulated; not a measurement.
{"material": "Immm Ti₃B₄(001) on I4/mcm Ta₂Ni(110)", "family": "joints between two conductors", "design": {"substrate": "Ta2Ni", "film": "Ti3B4", "fit": 1}, "method": "One abrupt interface between two stoichiometric slabs in vacuum, at 0 K, with the film strained to the substrate. Indices are on the axes of each space group's standard setting. Each crystal was relaxed beforehand in r²SCAN+rVV10 in VASP. The learned potential PET-MAD ranked its faces and endings, and with D3 chose the arrangement, and but for magnetic metals and some other magnets set the film's thinning and inner displacements and each slab's far face, which DFT holds as they are. r²SCAN+rVV10 in our DFT code (PAW, 480 eV, dipole correction) relaxed up to 6 Å on each side of the interface, and the same atoms of each slab alone, for up to three pairs of endings. The values are those of the pair with the highest work of separation less the cost of its two cuts, which is the potential's less what the bare slabs gain in DFT.", "check_against_measurements": {"summary": "The works were compared with published values for 30 pairs. The 6 pairs of solid elements, whose values rest on estimated surface energies, were 0.27 J/m² off (root mean square), but the 24 of a metal on a carbide, nitride or boride, mostly measured as liquid drops and then raised by 28% (the median by which the solid metals' calculated surface energies exceed their liquids' measured surface tensions), were 1.3 J/m² too high on average, and their differences hardly beat predicting none (1.15 against 1.26 J/m²). The work functions of 41 faces, nearly all of elements, were 0.31 eV off, and 0.11 eV too low on average. Works between other compounds, and the distance, are unchecked. About a fifth of the library was added after this comparison: most of its magnets, ordered alloys and semimetals, every crystal of over 24 atoms, and those with Pr, Nd or a noble gas.", "properties": {"work of separation": {"bar": "missed, with an error in a change of 1.18 J/m², against a bar of 0.45 and 1.44 for predicting no change", "least_change_taken_as_resolved": "1.45 J/m²"}, "contact potential": {"bar": "missed, with an error in a change of 0.41 eV, against a bar of 0.30 and 0.82 for predicting no change", "least_change_taken_as_resolved": "0.45 eV"}}}, "warnings": ["Nothing tests how far the two crystals would react in time, or whether this interface could be grown. Other faces, endings or oxygen contents can give very different values."], "substrate": {"formula": "Ta2Ni", "space_group": "I4/mcm", "lattice_lengths_A": [6.167, 6.167, 4.831], "face": "(110)", "cells_in_the_ending": 1, "outer_planes_before_relaxing": "Ta₂, Ta at 1.4 Å, Ni₂ at 2.2 Å, Ta at 3.0 Å", "on_the_relaxed_bare_face": "each element's outermost atom lies at a depth of 0.0 Å for Ta and 2.1 Å for Ni", "bare_work_function_eV": 3.97}, "film": {"formula": "Ti3B4", "space_group": "Immm", "lattice_lengths_A": [3.033, 3.254, 13.715], "face": "(001)", "cells_in_the_ending": 1, "outer_planes_before_relaxing": "Ti, B at 0.7 Å, B at 1.7 Å, Ti at 2.5 Å", "on_the_relaxed_bare_face": "each element's outermost atom lies at a depth of 0.0 Å for Ti and 0.7 Å for B", "note": "The lattice lengths are the unstrained crystal's, and the bare levels the strained film's.", "bare_work_function_eV": 4.0}, "fit": "9 cells of Ti₃B₄(001) on 4 of Ta₂Ni(110), with [100] along [1-10], in 84.3 Å² and 198 atoms; the film is strained by −1.0% and −4.2% in the plane and +0.6% along its normal", "values": {"work_of_separation_J_per_m2": 3.81, "shortest_distance_across_A": 2.52, "contact_potential_eV": 0.03}, "standard_errors": {}, "definitions": {"work_of_separation_J_per_m2": "The energy to part the interface into two relaxed slabs, with the film still strained.", "shortest_distance_across_A": "The shortest distance between an atom of the substrate and one of the film.", "contact_potential_eV": "The film's work function less the substrate's, on the bare faces that join."}, "search": ["the learned potential PET-MAD, with D3's dispersion, relaxed 30 placings of 3 pairs of endings, and has a work of separation of 4.58 J/m² for this one", "Ta₂Ni ends, before relaxing and in one cell of its face, in Ta₂, Ta at 1.4 Å, Ni₂ at 2.2 Å, Ta at 3.0 Å", "Ti₃B₄ ends, before relaxing and in one cell of its face, in Ti, B at 0.7 Å, B at 1.7 Å, Ti at 2.5 Å"], "other_endings": ["in the same DFT with Ta₂Ni ending in Ni₂, Ta at 0.8 Å, Ta₂ at 2.2 Å, which ranks 0.30 J/m² behind: contact potential −0.36 eV and work of separation 3.69 J/m², with a bare work function of 4.36 eV for Ta₂Ni and B–Ni nearest across (its joined cell's furthest atom, of Ni, moved 0.69 Å)", "in the same DFT with Ta₂Ni ending in Ta, Ni₂ at 0.8 Å, Ta at 1.6 Å, Ta₂ at 3.0 Å, which ranks 0.52 J/m² behind: contact potential +0.00 eV and work of separation 3.27 J/m², with a bare work function of 4.00 eV for Ta₂Ni and Ti–Ni nearest across (its joined cell's furthest atom, of Ta, moved 0.55 Å)"], "bonding": "shortest distance across 2.52 Å (Ti–Ta, the film's atom first); contacts within 1.17 times their covalent radii and 0.7 Å of both atoms' shortest: Ti–Ta 29.7 per nm² at 2.52–3.36 Å, B–Ta 7.1 per nm² at 2.77–2.83 Å", "structure": {"cell_A": [[0.0, 8.721, 0.0], [-9.663, 0.0, 0.0], [0.0, 0.0, 38.4]], "symbols": "Ta Ni Ni Ta Ta Ta Ta Ni Ni Ta Ta Ta Ta Ni Ni Ta Ta Ta Ta Ni Ni Ta Ta Ta Ta Ni Ni Ta Ta Ta Ta Ni Ni Ta Ta Ta Ta Ni Ni Ta Ta Ta Ta Ni Ni Ta Ta Ta Ta Ni Ni Ta Ta Ta Ta Ni Ni Ta Ta Ta Ta Ni Ni Ta Ta Ta Ta Ni Ni Ta Ta Ta Ti B B Ti B B Ti Ti B B Ti B B Ti Ti B B Ti B B Ti Ti B B Ti B B Ti Ti B B Ti B B Ti Ti B B Ti B B Ti Ti B B Ti B B Ti Ti B B Ti B B Ti Ti B B Ti B B Ti Ti B B Ti B B Ti Ti B B Ti B B Ti Ti B B Ti B B Ti Ti B B Ti B B Ti Ti B B Ti B B Ti Ti B B Ti B B Ti Ti B B Ti B B Ti Ti B B Ti B B Ti Ti B B Ti B B Ti", "substrate_atoms": 72, "positions_from_the_learned_potential_A": [[-4.83, 6.54, 6.59], [-1.21, 0.0, 7.04], [-3.63, 0.0, 7.04], [-2.42, 6.54, 7.92], [-4.84, 7.93, 9.25], [-4.83, 5.16, 9.25], [-2.42, 6.54, 10.63], [-3.62, 8.72, 11.4], [-1.21, 8.72, 11.4], [-4.83, 6.54, 12.19], [-2.42, 7.95, 13.62], [-2.42, 5.17, 13.58], [-4.76, 6.55, 14.99], [-1.22, 8.71, 15.88], [-3.62, 8.71, 15.87], [-2.42, 6.67, 16.97], [-5.12, 7.75, 17.9], [-5.08, 4.99, 17.85], [-2.42, 2.18, 6.59], [-8.46, 4.36, 7.04], [-1.21, 4.36, 7.04], [-0.0, 2.18, 7.92], [-2.42, 3.57, 9.25], [-2.42, 0.8, 9.25], [-9.66, 2.18, 10.63], [-1.21, 4.36, 11.4], [-8.45, 4.36, 11.4], [-2.42, 2.18, 12.19], [-0.04, 3.55, 13.54], [-0.04, 0.79, 13.57], [-2.42, 2.19, 15.0], [-8.48, 4.36, 15.58], [-1.21, 4.41, 15.77], [-0.05, 2.16, 16.68], [-2.42, 4.01, 17.91], [-2.42, 1.16, 17.95], [-0.0, 6.54, 6.59], [-6.04, 0.0, 7.04], [-8.46, 0.0, 7.04], [-7.25, 6.54, 7.92], [-0.0, 7.93, 9.25], [-0.0, 5.16, 9.25], [-7.25, 6.54, 10.63], [-8.45, 8.72, 11.4], [-6.04, 8.72, 11.4], [-0.0, 6.54, 12.19], [-7.25, 7.93, 13.53], [-7.25, 5.17, 13.5], [-0.07, 6.55, 14.99], [-6.01, 8.69, 15.67], [-8.48, 8.69, 15.67], [-7.25, 6.5, 16.53], [-9.37, 7.75, 17.91], [-9.41, 4.98, 17.85], [-7.25, 2.18, 6.59], [-3.63, 4.36, 7.04], [-6.04, 4.36, 7.04], [-4.83, 2.18, 7.92], [-7.25, 3.57, 9.25], [-7.25, 0.8, 9.25], [-4.83, 2.18, 10.63], [-6.04, 4.36, 11.4], [-3.62, 4.36, 11.4], [-7.25, 2.18, 12.19], [-4.79, 3.55, 13.54], [-4.79, 0.79, 13.57], [-7.25, 2.14, 14.87], [-3.62, 4.42, 15.77], [-6.02, 4.37, 15.57], [-4.78, 2.16, 16.68], [-7.25, 3.47, 17.45], [-7.25, 0.84, 17.56], [-5.64, 4.57, 31.81], [-4.03, 6.03, 31.11], [-7.25, 7.48, 30.19], [-5.64, 6.03, 29.31], [-7.25, 7.48, 28.41], [-7.25, 6.03, 27.5], [-5.64, 7.48, 26.77], [-4.03, 6.03, 24.98], [-5.64, 4.58, 24.24], [-5.64, 6.03, 23.31], [-7.25, 4.58, 22.39], [-5.63, 6.03, 21.5], [-5.62, 7.49, 20.62], [-7.25, 6.04, 19.7], [-2.42, 4.57, 31.81], [-0.81, 6.03, 31.11], [-4.03, 7.48, 30.19], [-2.42, 6.03, 29.31], [-4.03, 7.48, 28.41], [-4.03, 6.03, 27.5], [-2.42, 7.48, 26.77], [-0.81, 6.03, 24.98], [-2.42, 4.57, 24.25], [-2.42, 6.02, 23.34], [-4.02, 4.57, 22.42], [-2.42, 6.01, 21.58], [-2.42, 7.49, 20.79], [-3.93, 6.08, 19.89], [-8.86, 4.57, 31.81], [-7.25, 6.03, 31.11], [-0.81, 7.48, 30.19], [-8.86, 6.03, 29.31], [-0.81, 7.48, 28.41], [-0.81, 6.03, 27.5], [-8.86, 7.48, 26.77], [-7.25, 6.03, 24.98], [-8.86, 4.58, 24.24], [-8.85, 6.03, 23.3], [-0.81, 4.57, 22.42], [-8.87, 6.03, 21.5], [-8.88, 7.49, 20.62], [-0.9, 6.08, 19.89], [-5.64, 7.48, 31.81], [-4.03, 0.21, 31.11], [-7.25, 1.67, 30.19], [-5.64, 0.21, 29.31], [-7.25, 1.67, 28.41], [-7.25, 0.21, 27.5], [-5.64, 1.67, 26.77], [-4.03, 0.21, 24.98], [-5.64, 7.47, 24.25], [-5.64, 0.21, 23.35], [-7.25, 7.48, 22.41], [-5.63, 0.2, 21.6], [-5.63, 1.66, 20.78], [-7.25, 0.22, 20.02], [-2.42, 7.48, 31.81], [-0.81, 0.21, 31.11], [-4.03, 1.67, 30.19], [-2.42, 0.21, 29.31], [-4.03, 1.67, 28.41], [-4.03, 0.21, 27.5], [-2.42, 1.67, 26.77], [-0.81, 0.21, 24.98], [-2.42, 7.47, 24.26], [-2.42, 0.21, 23.36], [-4.03, 7.47, 22.46], [-2.42, 0.22, 21.61], [-2.42, 1.65, 20.65], [-4.03, 0.24, 19.98], [-8.86, 7.48, 31.81], [-7.25, 0.21, 31.11], [-0.81, 1.67, 30.19], [-8.86, 0.21, 29.31], [-0.81, 1.67, 28.41], [-0.81, 0.21, 27.5], [-8.86, 1.67, 26.77], [-7.25, 0.21, 24.98], [-8.85, 7.47, 24.25], [-8.86, 0.21, 23.35], [-0.8, 7.47, 22.46], [-8.87, 0.2, 21.6], [-8.86, 1.66, 20.78], [-0.81, 0.24, 19.98], [-5.64, 1.67, 31.81], [-4.03, 3.12, 31.11], [-7.25, 4.57, 30.19], [-5.64, 3.12, 29.31], [-7.25, 4.57, 28.41], [-7.25, 3.12, 27.5], [-5.64, 4.57, 26.77], [-4.03, 3.12, 24.98], [-5.64, 1.67, 24.26], [-5.63, 3.13, 23.33], [-7.25, 1.68, 22.47], [-5.61, 3.14, 21.56], [-5.6, 4.59, 20.59], [-7.25, 3.07, 19.97], [-2.42, 1.67, 31.81], [-0.81, 3.12, 31.11], [-4.03, 4.57, 30.19], [-2.42, 3.12, 29.31], [-4.03, 4.57, 28.41], [-4.03, 3.12, 27.5], [-2.42, 4.57, 26.77], [-0.81, 3.12, 24.98], [-2.42, 1.67, 24.26], [-2.42, 3.12, 23.32], [-4.02, 1.67, 22.46], [-2.42, 3.11, 21.53], [-2.42, 4.53, 20.62], [-4.07, 3.04, 19.83], [-8.86, 1.67, 31.81], [-7.25, 3.12, 31.11], [-0.81, 4.57, 30.19], [-8.86, 3.12, 29.31], [-0.81, 4.57, 28.41], [-0.81, 3.12, 27.5], [-8.86, 4.57, 26.77], [-7.25, 3.12, 24.98], [-8.86, 1.67, 24.26], [-8.86, 3.13, 23.33], [-0.81, 1.67, 22.46], [-8.88, 3.14, 21.56], [-8.9, 4.59, 20.59], [-0.76, 3.03, 19.83]], "relaxed_positions_A": [[-4.83, 6.54, 6.59], [-1.21, 0.0, 7.04], [-3.63, 0.0, 7.04], [-2.42, 6.54, 7.92], [-4.84, 7.93, 9.25], [-4.83, 5.16, 9.25], [-2.42, 6.54, 10.63], [-3.62, 8.72, 11.4], [-1.21, 8.72, 11.4], [-4.83, 6.54, 12.19], [-2.42, 7.95, 13.62], [-2.42, 5.17, 13.58], [-4.76, 6.56, 15.01], [-1.22, 8.72, 15.88], [-3.62, 8.72, 15.88], [-2.42, 6.67, 16.99], [-5.11, 7.76, 17.9], [-5.11, 5.01, 17.87], [-2.42, 2.18, 6.59], [-8.46, 4.36, 7.04], [-1.21, 4.36, 7.04], [-0.0, 2.18, 7.92], [-2.42, 3.57, 9.25], [-2.42, 0.8, 9.25], [-9.66, 2.18, 10.63], [-1.21, 4.36, 11.4], [-8.45, 4.36, 11.4], [-2.42, 2.18, 12.19], [-0.05, 3.55, 13.55], [-0.04, 0.79, 13.58], [-2.42, 2.2, 15.03], [-8.48, 4.36, 15.59], [-1.21, 4.42, 15.79], [-0.03, 2.17, 16.71], [-2.42, 3.95, 17.91], [-2.42, 1.14, 17.97], [-0.0, 6.54, 6.59], [-6.04, 0.0, 7.04], [-8.46, 0.0, 7.04], [-7.25, 6.54, 7.92], [-0.0, 7.93, 9.25], [-0.0, 5.16, 9.25], [-7.25, 6.54, 10.63], [-8.45, 8.72, 11.4], [-6.04, 8.72, 11.4], [0.0, 6.54, 12.19], [-7.25, 7.92, 13.53], [-7.25, 5.17, 13.49], [-0.07, 6.56, 15.01], [-6.02, 8.69, 15.66], [-8.48, 8.69, 15.66], [-7.25, 6.5, 16.54], [-9.38, 7.76, 17.91], [-9.39, 5.01, 17.87], [-7.25, 2.18, 6.59], [-3.63, 4.36, 7.04], [-6.04, 4.36, 7.04], [-4.83, 2.18, 7.92], [-7.25, 3.57, 9.25], [-7.25, 0.8, 9.25], [-4.83, 2.18, 10.63], [-6.04, 4.36, 11.4], [-3.62, 4.36, 11.4], [-7.25, 2.18, 12.19], [-4.79, 3.55, 13.55], [-4.8, 0.79, 13.58], [-7.25, 2.15, 14.9], [-3.62, 4.42, 15.79], [-6.01, 4.36, 15.59], [-4.8, 2.17, 16.71], [-7.25, 3.47, 17.5], [-7.25, 0.85, 17.6], [-5.64, 4.57, 31.88], [-4.03, 6.02, 31.17], [-7.25, 7.47, 30.26], [-5.64, 6.02, 29.38], [-7.25, 7.47, 28.48], [-7.25, 6.02, 27.56], [-5.64, 7.47, 26.84], [-4.03, 6.02, 25.05], [-5.64, 4.57, 24.31], [-5.64, 6.02, 23.36], [-7.25, 4.58, 22.45], [-5.62, 6.03, 21.56], [-5.61, 7.49, 20.67], [-7.25, 6.06, 19.76], [-2.42, 4.57, 31.88], [-0.81, 6.02, 31.17], [-4.03, 7.47, 30.26], [-2.42, 6.02, 29.38], [-4.03, 7.47, 28.48], [-4.03, 6.02, 27.56], [-2.42, 7.47, 26.84], [-0.81, 6.02, 25.05], [-2.42, 4.56, 24.31], [-2.42, 6.0, 23.4], [-4.02, 4.56, 22.48], [-2.42, 5.99, 21.64], [-2.42, 7.48, 20.84], [-3.92, 6.06, 19.95], [-8.86, 4.57, 31.88], [-7.25, 6.02, 31.17], [-0.81, 7.47, 30.26], [-8.86, 6.02, 29.38], [-0.81, 7.47, 28.48], [-0.81, 6.02, 27.56], [-8.86, 7.47, 26.84], [-7.25, 6.02, 25.05], [-8.86, 4.57, 24.3], [-8.86, 6.02, 23.36], [-0.81, 4.56, 22.48], [-8.87, 6.02, 21.56], [-8.88, 7.49, 20.67], [-0.91, 6.06, 19.95], [-5.64, 7.47, 31.88], [-4.03, 0.21, 31.17], [-7.25, 1.66, 30.26], [-5.64, 0.21, 29.38], [-7.25, 1.66, 28.48], [-7.25, 0.21, 27.56], [-5.64, 1.66, 26.84], [-4.03, 0.21, 25.05], [-5.64, 7.47, 24.31], [-5.64, 0.2, 23.4], [-7.25, 7.47, 22.47], [-5.63, 0.19, 21.65], [-5.64, 1.66, 20.83], [-7.25, 0.24, 20.04], [-2.42, 7.47, 31.88], [-0.81, 0.21, 31.17], [-4.03, 1.66, 30.26], [-2.42, 0.21, 29.38], [-4.03, 1.66, 28.48], [-4.03, 0.21, 27.56], [-2.42, 1.66, 26.84], [-0.81, 0.21, 25.05], [-2.42, 7.47, 24.32], [-2.42, 0.21, 23.41], [-4.03, 7.47, 22.52], [-2.42, 0.21, 21.66], [-2.42, 1.63, 20.69], [-4.03, 0.22, 20.02], [-8.86, 7.47, 31.88], [-7.25, 0.21, 31.17], [-0.81, 1.66, 30.26], [-8.86, 0.21, 29.38], [-0.81, 1.66, 28.48], [-0.81, 0.21, 27.56], [-8.86, 1.66, 26.84], [-7.25, 0.21, 25.05], [-8.86, 7.47, 24.31], [-8.86, 0.2, 23.4], [-0.81, 7.47, 22.52], [-8.87, 0.19, 21.65], [-8.85, 1.66, 20.83], [-0.8, 0.22, 20.02], [-5.64, 1.66, 31.88], [-4.03, 3.11, 31.17], [-7.25, 4.57, 30.26], [-5.64, 3.11, 29.38], [-7.25, 4.57, 28.48], [-7.25, 3.11, 27.56], [-5.64, 4.57, 26.84], [-4.03, 3.11, 25.05], [-5.64, 1.66, 24.31], [-5.64, 3.13, 23.39], [-7.25, 1.67, 22.52], [-5.62, 3.14, 21.61], [-5.61, 4.59, 20.63], [-7.25, 3.08, 20.03], [-2.42, 1.66, 31.88], [-0.81, 3.11, 31.17], [-4.03, 4.57, 30.26], [-2.42, 3.11, 29.38], [-4.03, 4.57, 28.48], [-4.03, 3.11, 27.56], [-2.42, 4.57, 26.84], [-0.81, 3.11, 25.05], [-2.42, 1.66, 24.32], [-2.42, 3.11, 23.37], [-4.03, 1.66, 22.51], [-2.42, 3.09, 21.59], [-2.42, 4.52, 20.67], [-4.08, 3.02, 19.88], [-8.86, 1.66, 31.88], [-7.25, 3.11, 31.17], [-0.81, 4.57, 30.26], [-8.86, 3.11, 29.38], [-0.81, 4.57, 28.48], [-0.81, 3.11, 27.56], [-8.86, 4.57, 26.84], [-7.25, 3.11, 25.05], [-8.86, 1.66, 24.31], [-8.86, 3.13, 23.39], [-0.81, 1.66, 22.51], [-8.88, 3.14, 21.61], [-8.89, 4.59, 20.63], [-0.75, 3.02, 19.88]], "largest_force_eV_per_A": 0.026}, "run_times": ["structure search with the learned potential PET-MAD and D3 (198 atoms): 199 s on 16 vCPUs (Intel Xeon).", "r²SCAN+rVV10 relaxation of a slab in our DFT code (198 atoms): 1,550 s on 16 vCPUs (AMD EPYC).", "r²SCAN+rVV10 single point of a slab in our DFT code, 3 runs (198 atoms): 253 to 345 s each on 60 vCPUs (Intel Xeon).", "r²SCAN+rVV10 relaxation of a slab in our DFT code, 5 runs (72 to 198 atoms): 77 to 1,334 s each on 16 vCPUs (AMD EPYC, Intel Xeon).", "r²SCAN+rVV10 single point of a slab in our DFT code, 4 runs (72 to 126 atoms): 115 to 359 s each on 16 vCPUs (AMD EPYC, Intel Xeon).", "r²SCAN+rVV10 relaxation of a slab in our DFT code (126 atoms): 140 s on 16 vCPUs (AMD EPYC)."]}